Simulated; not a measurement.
{"material": "Sc₃Si₅ on BAs(110)", "family": "semiconductors under one contact", "design": {"semiconductor": "BAs", "face": "(110)", "contact": "Sc3Si5"}, "name": "Sc₃Si₅ on BAs(110)", "semiconductor": "BAs", "semiconductor_face": "(110)", "contact": "Sc3Si5", "contact_structure": "AlB₂ type with ordered vacancies", "contact_space_group": "P-62m", "spin": "none, so any magnetic order is left out", "terminating_element": null, "segregated_element": null, "method": "Periodic cells of alternating semiconductor and contact, each with two interfaces and its own orientation of the contact, which takes the strain. The learned potential PET-MAD chose each cell's endings and arrangement. Our DFT code then relaxed all but the semiconductor's middle in r²SCAN (PAW, 480 eV). A barrier joins r²SCAN's Fermi level to the bulk's HSE06 band edges through the electrostatic potential in that middle, with spin–orbit coupling in the valence edge. It and the interface energy are means of the cell's two interfaces. The interface energy is against the bulk semiconductor and the strained contact, whose strain energy is the learned potential's, at the chemical potentials given, and against the pure element for any added atoms. A relaxation has settled once its forces are under 0.12 eV/Å and the next step promises under 0.03 eV, or once they are under 0.35 eV/Å and two steps have gained under 0.03 eV.", "check_against_measurements": {"summary": "The calculated electron barriers were compared with 84 published values, for cleanly laid metals and a few silicides on 16 semiconductors, and their difference between two semiconductors under one contact was 0.42 eV off (root mean square), or 0.38 eV without two partly finished cases. Diamond, SiC, GaN and ZnO were then set aside, as their barriers had been 0.6 to 1.2 eV off in separate checks of changing the contact, and on the other eleven it was 0.30 eV off, against 0.58 eV for predicting none, with barriers that were 0.16 eV too low on average, and nearly 0.4 eV on ZnS, ZnTe and CdTe. The difference between two contacts on one III–V crystal was worse than predicting none, and so was that between two nitrides or other such compounds on Si or Ge. On Ge, counting a later comparison, six of the seven contacts that were calculated under 0.35 eV measure 0.49 to 0.60. The ordered alloys, InAs, GaSb, AlSb, AlP, BP, BAs, BeTe, CdSe, the polar faces of CdS, compound contacts on any of these but Si and Ge, hole barriers, interface energies and the effect of changing the face are unchecked.", "properties": {"electron barrier": {"bar": "missed, with an error in a change of 0.42 eV, against a bar of 0.40 and 1.50 for predicting no change, once two partly finished cases are counted", "least_change_taken_as_resolved": "0.45 eV"}}, "failed": {"a barrier's change between two contacts on one III–V crystal": "an error in a change of 0.22 eV, against a bar of 0.40 and 0.17 for predicting no change", "a barrier's change between two nitrides or other such compounds on Si or Ge": "an error in a change of 0.36 eV, against a bar of 0.40 and 0.26 for predicting no change"}}, "notes": ["arsenic's chemical potential is against its layers as r²SCAN relaxed them, which lie much further apart than in grey arsenic", "every interface is clean and at 0 K; the search lets the outer 3 to 4 Å of each crystal mix, which for a reactive metal can take up most or all of the contact, as that may be only 11 Å thick", "the search is short and can miss the lowest arrangement, and the barriers have no image lowering or band bending", "the k-mesh is shifted to leave out the zone's centre, so states at a band's very edge aren't sampled; a negative barrier means that the Fermi level lies in the band, and its size is rough", "VASP supplied the band edges' small steps from the k-mesh to the true extrema, and the spin–orbit shift"], "caution": "Some of these results are doubtful; see the notes after them.", "electron_barrier_eV": 1.51, "hole_barrier_eV": 0.25, "hse06_band_gap_eV": 1.76, "interface_energy_J_per_m2": 0.13, "values_are": "means over the cells", "cells_without_a_result": 0, "barrier_standard_error_eV": 0.14, "barrier_standard_error_is": "from the difference between a cell's two interfaces", "chemical_potentials_against_the_elements_eV": {"B": -0.1, "As": -0.1, "Sc": -0.86, "Si": -0.51}, "cells": [{"contact_face": "(10-10)", "contact_strains_percent": [6.7, -7.0], "area_angstrom2": 48.6, "formula": "As39B35Sc20Si26", "electron_barrier_eV": 1.62, "hole_barrier_eV": 0.15, "interface_energy_J_per_m2": 0.06, "rough_electron_barriers_at_the_semiconductors_upper_and_lower_faces_from_the_field_in_its_middle_eV": [1.56, 1.67], "k_mesh": [4, 4, 1], "largest_force_eV_per_angstrom": 0.079, "relaxation_settled": true, "thickest_mixed_layer_angstrom": 0.0, "contact_atoms": 46, "contact_atoms_over_3.6_angstrom_from_the_semiconductors": 33, "structure_from_the_learned_potential": {"lattice_angstrom": [[3.384, 4.786, 0.0], [-6.769, 4.786, 0.0], [3.446, 0.971, 38.211]], "species": ["Si", "Si", "Sc", "Sc", "Si", "Si", "Sc", "Sc", "Sc", "Si", "As", "As", "As", "As", "B", "B", "As", "B", "As", "B", "As", "As", "B", "As", "B", "B", "As", "B", "As", "B", "As", "B", "As", "B", "As", "B", "As", "B", "As", "B", "As", "B", "As", "B", "As", "B", "As", "B", "As", "B", "As", "B", "As", "B", "As", "B", "As", "B", "As", "B", "As", "B", "As", "B", "As", "B", "As", "As", "As", "B", "B", "As", "B", "B", "B", "As", "As", "B", "As", "As", "As", "B", "B", "As", "Sc", "Sc", "Si", "Sc", "Si", "Si", "Si", "Si", "Sc", "Sc", "Sc", "Sc", "Si", "Si", "Si", "Si", "Sc", "Sc", "Si", "Si", "Si", "Si", "Si", "Si", "Sc", "Sc", "Sc", "Sc", "Si", "Si", "Si", "Si", "Sc", "Sc", "Si", "Si"], "cartesian_positions_angstrom": [[0.521, 2.166, -13.517], [-2.776, 4.587, -13.396], [-3.546, 7.172, -13.956], [-0.1, 4.778, -13.713], [2.603, 5.012, -13.292], [-0.703, 7.424, -13.185], [-5.147, 4.902, -12.024], [-1.648, 2.037, -11.323], [-2.017, 6.241, -11.071], [1.663, 2.394, -10.551], [-0.037, 4.128, -10.468], [-3.409, 3.794, -10.267], [-3.322, 8.668, -10.222], [-1.664, 1.265, -8.548], [0.022, 4.841, -8.473], [-3.387, 4.781, -8.435], [-5.086, 5.999, -8.407], [-0.01, 0.012, -8.382], [-1.696, 6.018, -8.435], [-1.681, 2.397, -6.803], [0.002, 3.594, -6.806], [-3.382, 3.574, -6.763], [1.689, 2.41, -6.738], [-3.383, 8.371, -6.738], [-1.695, 7.185, -6.748], [-3.381, 4.784, -5.078], [-1.689, 5.982, -5.07], [-0.003, 0.003, -5.065], [-5.078, 5.982, -5.067], [0.004, 4.788, -5.095], [-1.689, 1.209, -5.093], [-1.692, 7.18, -3.384], [-3.384, 3.59, -3.384], [-5.077, 7.18, -3.384], [-3.384, 8.376, -3.384], [-1.692, 2.393, -3.384], [0.0, 3.59, -3.384], [-3.384, 4.786, -1.692], [-1.692, 5.983, -1.692], [-6.769, 4.786, -1.692], [-5.077, 5.983, -1.692], [0.0, 4.786, -1.692], [-1.692, 1.197, -1.692], [-1.692, 7.18, 0.0], [-3.384, 3.59, 0.0], [1.692, 2.393, 0.0], [-3.384, 8.376, 0.0], [-1.692, 2.393, 0.0], [0.0, 3.59, 0.0], [-3.384, 4.786, 1.692], [-1.692, 5.983, 1.692], [0.0, 0.0, 1.692], [-5.077, 5.983, 1.692], [0.0, 4.786, 1.692], [1.692, 5.983, 1.692], [-1.692, 7.18, 3.384], [-3.384, 3.59, 3.384], [-5.077, 7.18, 3.384], [-3.384, 8.376, 3.384], [-1.692, 2.393, 3.384], [0.0, 3.59, 3.384], [-3.384, 4.779, 5.093], [-1.694, 5.986, 5.094], [-0.004, -0.003, 5.067], [-5.078, 5.973, 5.068], [0.001, 4.791, 5.062], [-1.692, 1.202, 5.078], [0.002, 3.603, 6.738], [-3.39, 8.368, 6.746], [1.684, 2.396, 6.742], [-1.687, 2.408, 6.769], [-3.392, 3.578, 6.798], [-1.698, 7.174, 6.808], [0.006, 4.828, 8.382], [3.353, 4.789, 8.423], [-5.089, 5.951, 8.437], [-1.702, 1.24, 8.477], [-3.37, 4.767, 8.495], [-1.69, 6.012, 8.546], [-3.464, 8.283, 10.06], [0.024, 3.7, 10.072], [1.634, 2.363, 10.08], [-1.637, 2.488, 10.158], [-3.209, 3.788, 10.394], [-1.814, 6.326, 11.353], [-5.286, 5.011, 11.46], [-1.047, 1.675, 11.905], [1.664, 3.452, 12.192], [0.51, 5.712, 13.341], [-2.673, 8.061, 13.448], [-4.001, 6.135, 13.604], [-0.708, 3.706, 13.607], [-3.373, 3.538, 14.073], [0.063, 1.126, 14.243], [1.702, 3.476, 15.537], [-1.704, 5.881, 15.463], [-2.27, 8.587, 15.673], [1.058, 6.198, 15.59], [-4.357, 5.664, 16.065], [-1.004, 3.268, 16.02], [-0.17, 0.869, 17.494], [-3.522, 3.249, 17.484], [-3.121, 7.403, 17.47], [0.224, 5.018, 17.442], [-4.459, 5.536, 18.799], [-1.075, 3.15, 18.837], [-2.376, 8.492, 19.594], [1.007, 6.092, 19.567], [1.654, 3.429, 19.182], [-1.718, 5.817, 19.217], [0.06, 1.21, 20.927], [-3.281, 3.584, 20.919], [-3.732, 6.598, 20.913], [-0.285, 4.225, 20.969], [-2.474, 8.37, 22.265], [0.938, 5.977, 22.408], [1.648, 3.375, 22.969], [-1.791, 5.789, 22.873], [-4.577, 5.444, 22.726], [-1.122, 3.043, 22.808]]}, "structure_relaxed_in_r2scan": {"lattice_angstrom": [[3.384, 4.786, 0.0], [-6.769, 4.786, 0.0], [3.475, 0.961, 38.26]], "species": ["Si", "Si", "Sc", "Sc", "Si", "Si", "Sc", "Sc", "Sc", "Si", "As", "As", "As", "As", "B", "B", "As", "B", "As", "B", "As", "As", "B", "As", "B", "B", "As", "B", "As", "B", "As", "B", "As", "B", "As", "B", "As", "B", "As", "B", "As", "B", "As", "B", "As", "B", "As", "B", "As", "B", "As", "B", "As", "B", "As", "B", "As", "B", "As", "B", "As", "B", "As", "B", "As", "B", "As", "As", "As", "B", "B", "As", "B", "B", "B", "As", "As", "B", "As", "As", "As", "B", "B", "As", "Sc", "Sc", "Si", "Sc", "Si", "Si", "Si", "Si", "Sc", "Sc", "Sc", "Sc", "Si", "Si", "Si", "Si", "Sc", "Sc", "Si", "Si", "Si", "Si", "Si", "Si", "Sc", "Sc", "Sc", "Sc", "Si", "Si", "Si", "Si", "Sc", "Sc", "Si", "Si"], "cartesian_positions_angstrom": [[0.504, 2.186, -13.576], [-2.796, 4.615, -13.434], [-3.558, 7.186, -14.019], [-0.111, 4.787, -13.746], [2.594, 5.027, -13.326], [-0.72, 7.444, -13.235], [-5.141, 4.918, -12.059], [-1.587, 2.012, -11.249], [-2.037, 6.291, -11.082], [1.686, 2.329, -10.509], [0.005, 4.114, -10.479], [-3.386, 3.804, -10.284], [-3.349, 8.704, -10.228], [-1.668, 1.263, -8.522], [0.022, 4.827, -8.476], [-3.388, 4.76, -8.425], [-5.076, 5.979, -8.36], [-0.01, 0.016, -8.368], [-1.696, 6.002, -8.449], [-1.683, 2.4, -6.786], [0.004, 3.596, -6.794], [-3.387, 3.571, -6.75], [1.69, 2.412, -6.718], [-3.38, 8.366, -6.732], [-1.695, 7.174, -6.746], [-3.385, 4.782, -5.07], [-1.691, 5.975, -5.07], [-0.002, 0.004, -5.063], [-5.077, 5.98, -5.057], [0.004, 4.789, -5.09], [-1.689, 1.204, -5.087], [-1.692, 7.18, -3.384], [-3.384, 3.59, -3.384], [-5.077, 7.18, -3.384], [-3.384, 8.376, -3.384], [-1.692, 2.393, -3.384], [0.0, 3.59, -3.384], [-3.384, 4.786, -1.692], [-1.692, 5.983, -1.692], [-6.769, 4.786, -1.692], [-5.077, 5.983, -1.692], [0.0, 4.786, -1.692], [-1.692, 1.197, -1.692], [-1.692, 7.18, 0.0], [-3.384, 3.59, 0.0], [1.692, 2.393, 0.0], [-3.384, 8.376, 0.0], [-1.692, 2.393, 0.0], [0.0, 3.59, 0.0], [-3.384, 4.786, 1.692], [-1.692, 5.983, 1.692], [0.0, 0.0, 1.692], [-5.077, 5.983, 1.692], [0.0, 4.786, 1.692], [1.692, 5.983, 1.692], [-1.692, 7.18, 3.384], [-3.384, 3.59, 3.384], [-5.077, 7.18, 3.384], [-3.384, 8.376, 3.384], [-1.692, 2.393, 3.384], [0.0, 3.59, 3.384], [-3.386, 4.779, 5.087], [-1.696, 5.982, 5.087], [-0.005, 0.001, 5.063], [-5.075, 5.974, 5.065], [0.001, 4.79, 5.062], [-1.693, 1.203, 5.075], [0.01, 3.598, 6.738], [-3.39, 8.37, 6.74], [1.688, 2.391, 6.74], [-1.686, 2.408, 6.765], [-3.394, 3.578, 6.789], [-1.701, 7.174, 6.788], [0.015, 4.826, 8.382], [3.362, 4.789, 8.413], [-5.081, 5.957, 8.427], [-1.694, 1.233, 8.461], [-3.377, 4.761, 8.492], [-1.686, 5.996, 8.512], [-3.448, 8.278, 10.03], [0.011, 3.699, 10.078], [1.628, 2.357, 10.097], [-1.623, 2.462, 10.159], [-3.219, 3.743, 10.385], [-1.836, 6.429, 11.226], [-5.282, 5.052, 11.414], [-1.08, 1.581, 11.873], [1.676, 3.466, 12.187], [0.473, 5.703, 13.343], [-2.689, 8.054, 13.474], [-4.003, 6.13, 13.62], [-0.692, 3.688, 13.664], [-3.366, 3.542, 14.062], [0.07, 1.127, 14.285], [1.711, 3.49, 15.516], [-1.704, 5.883, 15.45], [-2.239, 8.599, 15.676], [1.074, 6.223, 15.581], [-4.353, 5.673, 16.105], [-0.992, 3.276, 16.086], [-0.162, 0.893, 17.5], [-3.503, 3.265, 17.476], [-3.098, 7.439, 17.487], [0.259, 5.078, 17.462], [-4.457, 5.544, 18.823], [-1.07, 3.166, 18.862], [-2.382, 8.502, 19.583], [0.997, 6.101, 19.566], [1.659, 3.432, 19.18], [-1.72, 5.835, 19.238], [0.057, 1.208, 20.936], [-3.305, 3.573, 20.912], [-3.752, 6.571, 20.929], [-0.309, 4.191, 20.962], [-2.493, 8.366, 22.235], [0.936, 5.978, 22.4], [1.658, 3.37, 22.961], [-1.797, 5.79, 22.879], [-4.599, 5.423, 22.745], [-1.131, 3.026, 22.807]]}}, {"contact_face": "(10-10)", "contact_strains_percent": [6.7, -7.0], "area_angstrom2": 48.6, "formula": "As36B34Sc22Si26", "electron_barrier_eV": 1.4, "hole_barrier_eV": 0.36, "interface_energy_J_per_m2": 0.21, "rough_electron_barriers_at_the_semiconductors_upper_and_lower_faces_from_the_field_in_its_middle_eV": [1.13, 1.68], "k_mesh": [4, 4, 1], "largest_force_eV_per_angstrom": 0.042, "relaxation_settled": true, "thickest_mixed_layer_angstrom": 0.0, "contact_atoms": 48, "contact_atoms_over_3.6_angstrom_from_the_semiconductors": 37, "structure_from_the_learned_potential": {"lattice_angstrom": [[3.384, 4.786, 0.0], [-6.769, 4.786, 0.0], [-1.476, 1.366, 37.426]], "species": ["Si", "Sc", "Sc", "Si", "Si", "Si", "Sc", "Sc", "Si", "Sc", "Sc", "As", "As", "B", "As", "B", "B", "As", "As", "As", "B", "As", "As", "B", "B", "B", "As", "B", "As", "B", "As", "B", "As", "B", "As", "B", "As", "B", "As", "B", "As", "B", "As", "B", "As", "B", "As", "B", "As", "B", "As", "B", "As", "B", "As", "B", "As", "B", "As", "B", "As", "B", "As", "B", "As", "B", "As", "B", "As", "B", "B", "As", "B", "As", "As", "As", "B", "B", "As", "As", "B", "Sc", "Si", "Sc", "Sc", "Sc", "Si", "Si", "Si", "Si", "Sc", "Sc", "Sc", "Sc", "Si", "Si", "Si", "Si", "Sc", "Sc", "Si", "Si", "Si", "Si", "Si", "Si", "Sc", "Sc", "Sc", "Sc", "Si", "Si", "Si", "Si", "Sc", "Sc", "Si", "Si"], "cartesian_positions_angstrom": [[-3.693, 4.037, -13.926], [0.428, 6.243, -14.375], [-2.954, 8.648, -14.31], [-2.299, 5.979, -13.738], [-0.217, 1.658, -13.636], [1.149, 3.593, -13.506], [-1.52, 3.759, -12.338], [-4.482, 6.136, -12.259], [0.692, 5.296, -11.813], [-1.334, 7.059, -11.26], [-0.361, 1.193, -10.716], [-3.314, 4.402, -10.53], [-3.445, 8.205, -10.22], [1.598, 2.391, -10.098], [0.008, 3.737, -10.099], [-3.332, 4.902, -8.514], [-3.406, 9.491, -8.443], [1.67, 5.986, -8.432], [-1.632, 6.104, -8.53], [-5.11, 5.984, -8.422], [-0.031, 4.812, -8.357], [-3.365, 3.622, -6.838], [-3.385, 8.334, -6.758], [-1.687, 2.392, -6.76], [-1.657, 7.201, -6.786], [1.66, 2.387, -6.729], [-0.013, 3.582, -6.727], [-3.37, 4.791, -5.102], [-1.681, 6.002, -5.088], [-0.007, -0.004, -5.08], [-5.078, 5.97, -5.064], [-0.004, 4.791, -5.06], [-1.698, 1.2, -5.07], [-1.692, 7.18, -3.384], [-3.384, 3.59, -3.384], [-5.077, 7.18, -3.384], [-3.384, 8.376, -3.384], [-1.692, 2.393, -3.384], [0.0, 3.59, -3.384], [-3.384, 4.786, -1.692], [-1.692, 5.983, -1.692], [-6.769, 4.786, -1.692], [-5.077, 5.983, -1.692], [0.0, 4.786, -1.692], [-1.692, 1.197, -1.692], [-1.692, 7.18, 0.0], [-3.384, 3.59, 0.0], [1.692, 2.393, 0.0], [-3.384, 8.376, 0.0], [-1.692, 2.393, 0.0], [0.0, 3.59, 0.0], [-3.384, 4.786, 1.692], [-1.692, 5.983, 1.692], [0.0, 0.0, 1.692], [-5.077, 5.983, 1.692], [0.0, 4.786, 1.692], [1.692, 5.983, 1.692], [-1.692, 7.18, 3.384], [-3.384, 3.59, 3.384], [-5.077, 7.18, 3.384], [-3.384, 8.376, 3.384], [-1.692, 2.393, 3.384], [0.0, 3.59, 3.384], [-3.398, 4.786, 5.085], [-1.696, 5.976, 5.08], [-0.006, -0.01, 5.08], [-5.086, 5.972, 5.073], [0.013, 4.805, 5.076], [-1.687, 1.212, 5.048], [-1.687, 2.464, 6.676], [-5.088, 7.141, 6.77], [-3.404, 8.344, 6.779], [-1.704, 7.174, 6.78], [0.028, 3.614, 6.793], [-3.404, 3.603, 6.804], [-1.625, 1.32, 8.331], [3.309, 4.785, 8.43], [0.059, 4.771, 8.483], [-1.705, 5.947, 8.508], [-5.107, 6.025, 8.554], [-3.417, 4.693, 8.554], [-1.965, 8.396, 9.968], [2.293, 4.279, 10.247], [0.325, 6.196, 10.434], [0.249, 2.581, 10.59], [-2.747, 5.095, 10.911], [-3.814, 7.38, 12.04], [-5.157, 5.39, 12.162], [-1.856, 2.934, 12.304], [-0.499, 4.81, 12.551], [2.248, 5.079, 12.877], [-1.174, 7.45, 12.993], [0.549, 2.71, 14.269], [-2.793, 5.056, 14.39], [-2.218, 2.325, 14.502], [-5.572, 4.792, 14.405], [-0.142, 5.267, 14.98], [-3.522, 7.702, 14.718], [2.426, 5.3, 16.281], [-0.971, 7.705, 16.304], [-1.378, 3.496, 16.302], [-4.759, 5.948, 16.253], [-0.027, 5.425, 17.658], [-3.44, 7.792, 17.542], [-2.12, 2.476, 18.471], [-5.524, 4.841, 18.346], [0.602, 2.745, 18.011], [-2.774, 5.134, 18.001], [2.173, 4.969, 19.728], [-1.208, 7.353, 19.729], [-0.803, 4.346, 19.77], [-4.183, 6.735, 19.706], [-2.045, 2.567, 21.22], [-5.422, 4.988, 21.081], [0.659, 2.77, 21.663], [-2.762, 5.188, 21.693], [0.01, 5.503, 21.642], [-3.356, 7.931, 21.507]]}, "structure_relaxed_in_r2scan": {"lattice_angstrom": [[3.384, 4.786, 0.0], [-6.769, 4.786, 0.0], [-1.489, 1.319, 37.408]], "species": ["Si", "Sc", "Sc", "Si", "Si", "Si", "Sc", "Sc", "Si", "Sc", "Sc", "As", "As", "B", "As", "B", "B", "As", "As", "As", "B", "As", "As", "B", "B", "B", "As", "B", "As", "B", "As", "B", "As", "B", "As", "B", "As", "B", "As", "B", "As", "B", "As", "B", "As", "B", "As", "B", "As", "B", "As", "B", "As", "B", "As", "B", "As", "B", "As", "B", "As", "B", "As", "B", "As", "B", "As", "B", "As", "B", "B", "As", "B", "As", "As", "As", "B", "B", "As", "As", "B", "Sc", "Si", "Sc", "Sc", "Sc", "Si", "Si", "Si", "Si", "Sc", "Sc", "Sc", "Sc", "Si", "Si", "Si", "Si", "Sc", "Sc", "Si", "Si", "Si", "Si", "Si", "Si", "Sc", "Sc", "Sc", "Sc", "Si", "Si", "Si", "Si", "Sc", "Sc", "Si", "Si"], "cartesian_positions_angstrom": [[-3.663, 4.077, -13.958], [0.459, 6.284, -14.342], [-2.919, 8.69, -14.318], [-2.28, 6.0, -13.73], [-0.162, 1.695, -13.642], [1.151, 3.648, -13.523], [-1.517, 3.781, -12.33], [-4.454, 6.192, -12.236], [0.692, 5.314, -11.762], [-1.357, 7.062, -11.154], [-0.317, 1.161, -10.694], [-3.348, 4.389, -10.507], [-3.467, 8.162, -10.185], [1.564, 2.373, -10.089], [-0.025, 3.708, -10.077], [-3.341, 4.902, -8.498], [-3.417, 9.507, -8.422], [1.667, 5.975, -8.435], [-1.633, 6.087, -8.492], [-5.112, 5.971, -8.406], [-0.032, 4.81, -8.355], [-3.366, 3.618, -6.82], [-3.391, 8.332, -6.751], [-1.689, 2.391, -6.751], [-1.662, 7.206, -6.77], [1.656, 2.382, -6.723], [-0.014, 3.58, -6.723], [-3.37, 4.791, -5.095], [-1.683, 6.001, -5.082], [-0.012, -0.003, -5.075], [-5.078, 5.967, -5.061], [-0.007, 4.791, -5.058], [-1.7, 1.198, -5.069], [-1.692, 7.18, -3.384], [-3.384, 3.59, -3.384], [-5.077, 7.18, -3.384], [-3.384, 8.376, -3.384], [-1.692, 2.393, -3.384], [0.0, 3.59, -3.384], [-3.384, 4.786, -1.692], [-1.692, 5.983, -1.692], [-6.769, 4.786, -1.692], [-5.077, 5.983, -1.692], [0.0, 4.786, -1.692], [-1.692, 1.197, -1.692], [-1.692, 7.18, 0.0], [-3.384, 3.59, 0.0], [1.692, 2.393, 0.0], [-3.384, 8.376, 0.0], [-1.692, 2.393, 0.0], [0.0, 3.59, 0.0], [-3.384, 4.786, 1.692], [-1.692, 5.983, 1.692], [0.0, 0.0, 1.692], [-5.077, 5.983, 1.692], [0.0, 4.786, 1.692], [1.692, 5.983, 1.692], [-1.692, 7.18, 3.384], [-3.384, 3.59, 3.384], [-5.077, 7.18, 3.384], [-3.384, 8.376, 3.384], [-1.692, 2.393, 3.384], [0.0, 3.59, 3.384], [-3.399, 4.782, 5.082], [-1.697, 5.974, 5.076], [-0.011, -0.01, 5.076], [-5.088, 5.969, 5.073], [0.011, 4.801, 5.076], [-1.688, 1.212, 5.05], [-1.686, 2.466, 6.674], [-5.1, 7.14, 6.756], [-3.414, 8.331, 6.77], [-1.71, 7.164, 6.761], [0.023, 3.615, 6.781], [-3.409, 3.599, 6.795], [-1.614, 1.32, 8.341], [3.314, 4.77, 8.422], [0.047, 4.757, 8.507], [-1.699, 5.934, 8.481], [-5.133, 6.031, 8.551], [-3.429, 4.682, 8.563], [-1.933, 8.399, 9.936], [2.337, 4.339, 10.283], [0.326, 6.211, 10.439], [0.279, 2.668, 10.617], [-2.717, 5.098, 10.93], [-3.793, 7.381, 12.048], [-5.123, 5.399, 12.188], [-1.853, 2.941, 12.346], [-0.501, 4.824, 12.574], [2.26, 5.072, 12.91], [-1.172, 7.459, 13.03], [0.517, 2.716, 14.258], [-2.768, 5.029, 14.359], [-2.231, 2.296, 14.528], [-5.566, 4.798, 14.418], [-0.142, 5.255, 15.073], [-3.509, 7.714, 14.658], [2.434, 5.296, 16.302], [-0.966, 7.727, 16.322], [-1.402, 3.452, 16.33], [-4.754, 5.948, 16.261], [-0.02, 5.446, 17.681], [-3.426, 7.811, 17.583], [-2.102, 2.49, 18.472], [-5.508, 4.871, 18.345], [0.609, 2.763, 18.01], [-2.749, 5.144, 18.002], [2.185, 4.986, 19.729], [-1.182, 7.372, 19.738], [-0.763, 4.395, 19.764], [-4.142, 6.784, 19.697], [-2.026, 2.586, 21.199], [-5.41, 5.009, 21.019], [0.689, 2.785, 21.694], [-2.75, 5.204, 21.717], [0.039, 5.531, 21.637], [-3.321, 7.957, 21.508]]}}], "notes_on_the_results": {"notes": ["in cells 1 and 2 the two interfaces together are rich in the semiconductor's anions, as the search could choose among a face's endings and add atoms; a real contact with fewer to draw on could have another barrier", "the chemical potentials given are in the middle of the range that the two crystals allow; the search could add or remove atoms at those, as if from a reservoir, and the interface energy includes what that gained; had the two crystals been their only source, with pure elements left over, the same cells would give about 0.9 J/m², or less if those elements reacted in turn", "at hole barriers under 0.23 eV the Fermi level is inside r²SCAN's own valence band, whose holes may hold the barrier up"]}, "run_times": ["structure search with the learned potential PET-MAD, 2 runs (118 to 120 atoms): 720 to 804 s each on 16 vCPUs (AMD EPYC).", "r²SCAN relaxation in our DFT code, 2 runs (118 to 120 atoms): 55 to 77 s each on 16 vCPUs (AMD EPYC, Intel Xeon).", "r²SCAN single point in our DFT code (120 atoms): 618 s on 16 vCPUs (Intel Xeon).", "r²SCAN single point in our DFT code (118 atoms): 187 s on 16 vCPUs (Intel Xeon)."]}